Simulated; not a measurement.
{"formula": "La5AgS8", "space_group": "I-4", "property": "large polarons", "method": {"name": "r²SCAN, by Fröhlich's model and Feynman's solution of it, from the band masses, the Born charges and the vibrations at Γ", "program": "dft", "known_error": "In our tests on six simple semiconductors and halides, the electrons' coupling lay within 20% of the value that follows from measurements in five (listed by Devreese, arXiv:cond-mat/0004497) and was half of it in CuCl (whose measured phonon we took from memory), and holes, edges of d or f bands and compounds of Pb, Bi or Po weren't tested."}, "notes": ["Masses are in electron masses, at the polar phonons' energy from each band edge, and α is the Fröhlich coupling. The model leaves out short-range forces, which can trap a carrier whatever its α.", "Here k is in the reciprocal vectors of the cell that is given.", "The remaining notes are on the crystal's structure and ground state.", "r²SCAN puts Cu's and Ag's filled d levels too high, so such a compound's gap is typically 0.6 to 1.1 eV too narrow, and can close."], "caution": "Some of these results are doubtful; see the notes after them.", "structure": {"cell": {"a": 8.705, "c": 8.793}, "sites": [["Ag", "2a", 0, 0, 0], ["La", "2c", 0, 0.5, 0.25], ["La", "8g", 0.1331, 0.2508, 0.6322], ["S", "8g", 0.0677, 0.319, 0.9534], ["S", "8g", 0.0773, 0.1829, 0.3165]], "relaxed_in": "r²SCAN", "starting_structure": "a calculated one from the Materials Project"}, "values": {"electron_frohlich_coupling": null, "electron_polaron_binding_meV": null, "electron_polaron_mass_m_e": null, "hole_frohlich_coupling": null, "hole_polaron_binding_meV": null, "hole_polaron_mass_m_e": null, "mean_longitudinal_polar_phonon_meV": null}, "ground_state": {"method": "r²SCAN", "program": "dft", "energy_above_hull_meV_per_atom": 28, "magnetic_order": "none"}, "notes_on_the_results": {"notes": ["A polar vibration is so soft that the coupling depends on small errors in the forces. The lowest polar one lies at 17 cm⁻¹, and its kinetic energy is 87% Ag. Adding (2.5 meV)² to the square of each vibration's energy changes the coupling by more than our limit of 8%.", "ε∞ is 7.36 and ε₀ is 28.2, and 1/ε∞ − 1/ε₀, as a mean over directions, is 0.100. The longitudinal polar modes that screen most lie between 13 and 37 meV. Of all this, only ε∞ counts as a value.", "Electrons, at Γ: the conductivity mass is 0.84, and α uses ⟨√m⟩² = 0.87. Summed over the polar modes, α is 2.30, and with a mean phonon of 26 meV the length √(ħ/2mω) is 13.0 Å. The polaron is bound by 61.5 meV, and its mass is 1.3. None of these numbers for the electrons counts as a value, since they rest on that soft vibration.", "Holes, at the zone-boundary point k = (0.5, 0.5, 0): the conductivity mass is 1.2, and α uses ⟨√m⟩² = 1.5. Summed over the polar modes, α is 3.06, and with a mean phonon of 26 meV the length √(ħ/2mω) is 10.0 Å. The polaron is bound by 81.4 meV, and its mass is 2.8. With the band's anisotropy, the coupling is taken to add to the polaron's mass as α = 3.83 would in a round band. By direction and band, the masses run from about 0.73 to 11 or more, so one mass stands for them only roughly. None of these numbers for the holes counts as a value, since they rest on that soft vibration.", "The lowest vibration at Γ, at 17 cm⁻¹, is too near zero to tell whether the crystal would distort."]}, "run_times": {"this_property": ["r²SCAN DFPT Γ-point phonons, permittivity and Born charges with their ground state (14 atoms, 45 k-points, further k-points of its own for the field's response): 84 s on 4 vCPUs (AMD EPYC 9R45).", "r²SCAN DFPT Γ-point phonons with their ground state (14 atoms, 192 k-points): 4.8 min on 16 vCPUs (AMD EPYC).", "r²SCAN single point with band energies, 2 runs (14 atoms, 3×3×3 k-mesh): 12 s (bands at 49 k-points) and 23 s (bands at 91 k-points) on 16 vCPUs (AMD EPYC).", "Together these used 93 vCPU-minutes."]}}